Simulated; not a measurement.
{"formula": "Ti4Mn3Al", "space_group": "P4/mmm", "property": "magnetic moments under pressure", "method": {"name": "r²SCAN, from cells of slightly less and more volume with the shape and atoms relaxed, at 0 K", "program": "dft", "known_error": "In our tests of r²SCAN on three strongly magnetic metals, the net moment's fall with pressure was within 12% of the measured one in two of them, but three times too small in YFe₂, and in 29 crystals whose d ln m/d ln V was 1 or more, another meta-GGA found no magnetic order in half, and typically differed by a factor of two in the rest."}, "notes": ["The remaining notes are on the crystal's structure and ground state.", "r²SCAN can give a metal moments that are too large, or that the real one lacks, and can choose the wrong order."], "caution": "The crystal's structure or ground state is in some doubt; see the notes after the results.", "structure": {"cell": {"a": 3.043, "c": 12.296}, "sites": [["Ti", "2g", 0, 0, 0.1308], ["Ti", "2g", 0, 0, 0.359], ["Mn", "1c", 0.5, 0.5, 0], ["Mn", "2h", 0.5, 0.5, 0.25], ["Al", "1d", 0.5, 0.5, 0.5]], "relaxed_in": "r²SCAN", "starting_structure": "a guess, made by putting other elements into another crystal's structure, and relaxing or resizing it with learned potentials"}, "values": {"log_moment_slope_with_log_volume": 3.9, "hydrostatic_bulk_modulus_GPa": 131}, "ground_state": {"method": "r²SCAN", "program": "dft", "energy_above_hull_meV_per_atom": 24, "magnetic_order": "ferrimagnetic", "kind_of_order_is_decided_in_this_method": false}, "notes_on_the_results": {"notes": ["With 2% less and more volume (steps of 0.02 in ln V), and the shape and atoms relaxed, in the same magnetic order, the pressure changes by +2.71 and −2.52 GPa, which is a bulk modulus of 131 GPa. Each 1% of volume changes a by 0.31% and c by 0.38%.", "The integral of the spin density's size, which is 0.82 μB per atom, changes by −7.28% when squeezed and by +8.31% when stretched, so d ln m/d ln V is 3.90. The net moment changes by −0.050 and +0.028 μB per formula unit.", "The remaining notes are on the crystal's structure and ground state.", "The magnetic order is undecided, since the lowest states are too close to rank with confidence."]}, "run_times": {"this_property": ["r²SCAN relaxation in a fixed cell, 5 runs (8 atoms, 768 k-points, spin-polarised): from 9 s (1 step) to 24 s (4 steps) on 16 vCPUs, summing to 91 s."]}}